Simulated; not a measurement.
{"formula": "BiGaO3", "space_group": "Pcca", "property": "Seebeck coefficient against doping and temperature", "of": {"carriers": "holes"}, "method": {"name": "Boltzmann equation at a constant relaxation time, on HSE06's bands with spin–orbit coupling, as our own script fitted them to its levels and r²SCAN's", "program": "The DFT code and BoltzTraP2 26.3.1", "known_error": "In our only tests with gaps over 1 eV in r²SCAN, on three oxides and TiCoSb, whose gaps reach 2.2 eV, it fell short of all 14 measured coefficients, typically by a third. Our checks add no k-points between the lines that a note describes, so a value can occasionally be off by several times what they show, above all where many bands cross near an edge, as in a supercell."}, "notes": ["Each mass is that of one parabolic band with as many holes and the same conductivity or Seebeck coefficient.", "The values without an axis are for grains of all orientations side by side.", "While one sign of carrier conducts, the coefficient depends on how the relaxation time changes with energy, and not on its length. The second set of values has scattering in proportion to the density of states, which in doped crystals missed measurements by more, nearly always falling short, and sometimes had the wrong sign.", "Doping only moves the Fermi level in the static crystal's bands, which is crude at 10²¹ per cm³. Phonon drag and polarons are left out, and whether the crystal can be so doped or so heated isn't calculated.", "The remaining notes are on the crystal's structure and ground state.", "The measured crystal that matches it was made under high pressure, and may be only metastable at normal pressure.", "With spin–orbit coupling a gap in r²SCAN is usually too narrow, so it needn't be nearer the real one than the gap without."], "caution": "Some of these results are doubtful; see the notes after them.", "values": {"net_doping_per_cm3": [1e+18, 1e+19, 1e+20, 1e+21], "seebeck_coefficient_microvolt_per_K": {"300 K": [622, 424, 237, 98], "600 K": [732, 534, 339, 160], "900 K": [782, 583, 386, 194]}, "seebeck_coefficient_with_scattering_by_density_of_states_microvolt_per_K": {"300 K": [546, 349, 161, 43], "600 K": [658, 460, 266, 111], "900 K": [728, 530, 334, 159]}, "seebeck_coefficient_by_axis_microvolt_per_K": {"a": {"300 K": [630, 433, 247, 122], "600 K": [761, 563, 368, 189], "900 K": [809, 611, 413, 219]}, "b": {"300 K": [615, 418, 230, 86], "600 K": [719, 521, 325, 147], "900 K": [770, 571, 374, 184]}, "c": {"300 K": [622, 425, 236, 85], "600 K": [715, 517, 321, 135], "900 K": [757, 559, 361, 167]}}, "conductivity_over_relaxation_time_1e18_per_ohm_m_s": {"300 K": [0.018, 0.18, 1.7, 14], "600 K": [0.014, 0.14, 1.4, 12], "900 K": [0.012, 0.12, 1.2, 11]}, "conductivity_over_relaxation_time_by_axis_1e18_per_ohm_m_s": {"a": {"300 K": [0.015, 0.15, 1.5, 14], "600 K": [0.015, 0.15, 1.4, 14], "900 K": [0.014, 0.14, 1.4, 14]}, "b": {"300 K": [0.02, 0.2, 1.9, 15], "600 K": [0.015, 0.15, 1.5, 12], "900 K": [0.012, 0.12, 1.2, 11]}, "c": {"300 K": [0.017, 0.17, 1.6, 13], "600 K": [0.013, 0.13, 1.3, 10], "900 K": [0.01, 0.099, 0.98, 8.5]}}, "fermi_level_below_the_valence_band_top_eV": {"300 K": [-0.12, -0.06, 0.01, 0.11], "600 K": [-0.31, -0.19, -0.07, 0.08], "900 K": [-0.52, -0.34, -0.16, 0.04]}, "conductivity_mass_in_electron_masses": {"300 K": [1.6, 1.6, 1.7, 2.0], "600 K": [2.0, 2.0, 2.0, 2.3], "900 K": [2.3, 2.3, 2.3, 2.5]}, "seebeck_mass_in_electron_masses": {"300 K": [2.7, 2.7, 2.8, 3.5], "600 K": [3.2, 3.2, 3.2, 3.3], "900 K": [3.1, 3.1, 3.1, 3.1]}, "highest_power_factor_over_relaxation_time_1e10_W_per_m_K2_s": {"300 K": 14, "600 K": 32, "900 K": 42}, "doping_at_that_power_factor_per_cm3": {"300 K": 7e+20, "600 K": 1e+21, "900 K": 1e+21}, "seebeck_coefficient_at_that_power_factor_microvolt_per_K": {"300 K": 119, "600 K": 160, "900 K": 194}, "gap_of_these_bands_eV": 2.91}, "structure": {"cell": {"a": 5.433, "b": 5.14, "c": 9.969}, "sites": [["Bi", "4d", 0.25, 0, 0.1106], ["Ga", "4e", 0.25, 0.5, 0.3573], ["O", "4c", 0, 0.3624, 0.25], ["O", "8f", 0.0973, 0.2311, 0.9479]], "relaxed_in": "r²SCAN", "starting_structure": "a measured one from the Crystallography Open Database"}, "ground_state": {"method": "r²SCAN", "program": "dft", "energy_above_hull_meV_per_atom": 16, "magnetic_order": "none"}, "notes_on_the_results": {"notes": ["The bands are r²SCAN's, corrected by a fit to HSE06's own levels at 38 k-points. Near the edges the fit misses a point that is left out of it by about 2 meV, on average.", "The bands have a gap of 2.91 eV.", "Within 0.3 eV of their top, the valence bands have maxima at a point near k = (0.29, 0, 0) (2 valleys), at the zone-boundary point k = (0, 0.5, 0) (one valley, 0.06 eV lower) and at the zone-boundary point k = (0, 0.5, 0.5) (one valley, 0.15 eV lower). Here k is in the reciprocal axes of the conventional cell. Valleys with a barrier of under 15 meV between them count as one. Where two bands cross, the interpolation can make the crossing look like a valley.", "The sums count the calculated bands' states within 1.2 eV of the band edges, with BoltzTraP2's limit on the Fermi function's argument (fd._FD_XMAX) set to 60. For the second set, our script finds the mean squared velocity at each energy in bins of 0.005 meV, on up to eight randomly shifted k-meshes.", "BoltzTraP2 interpolated the bands from 440 k-points that symmetry leaves distinct, and misses further points near the edges by about 1 meV. The crystal's lattice planes lie up to 10.0 Å apart, so each k-point near a band edge was put on a line of 12 across the zone, at right angles to those planes. As a check, the sums were repeated with lines of half as many, and with a Fourier series that is smoother from one line to the next, each time with other random shifts. That changes the given tables of Seebeck coefficients and conductivities by 3% or less, with a coefficient's size taken as at least 86 μV/K and at most 500.", "The highest power factor is sought among the dopings of 10¹⁷ to 10²¹ per cm³ that give the coefficient the carriers' own sign, and leave the Fermi level within 0.5 eV of the gap. At 600 and 900 K it is still rising at one of those limits.", "The remaining notes are on the crystal's structure and ground state.", "Only estimates put some other structures of this formula higher, so one may still be lower. They rest partly on a stored DFT result in the DFT code's r²SCAN+rVV10, shifted by a fit to the scale of the DFT code's r²SCAN, and partly on a structure that a learned potential relaxed, and DFT didn't.", "Without spin–orbit coupling, a wide gap in r²SCAN of an oxide of Bi is typically within about 10% of the measured edge of absorption."]}, "run_times": {"this_property": ["r²SCAN+SOC single point with band energies, 10 runs (20 atoms, 36 k-points): from 15 s (bands at 8 k-points) to 46 s (bands at 68 k-points) on 16 vCPUs, summing to 5.5 min.", "Gaussian-process model of a hybrid's correction to the bands, 3 runs: 2 s each on 4 vCPUs (AMD EPYC), summing to 6 s.", "HSE06+SOC single point with band energies, 4 runs (20 atoms, 18 k-points, light settings): from 85 s (bands at 6 k-points) to 1.8 min (bands at 9 k-points) on 32 vCPUs (AMD EPYC), summing to 6.5 min.", "BoltzTraP2, band interpolation and Boltzmann transport, 3 runs (20 atoms, 6 bands): from 14 s to 15 s (both of those: 440 irreducible k-points) on 4 vCPUs (AMD EPYC), summing to 44 s.", "BoltzTraP2, band interpolation and search for valleys (20 atoms, 6 bands, 175 irreducible k-points): 3 s on 4 vCPUs (AMD EPYC).", "Together these used 5.0 vCPU-hours."]}}